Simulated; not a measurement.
{"formula": "CsK2TeF", "space_group": "P4/mmm", "property": "relaxed structure and formation energy", "method": {"name": "r²SCAN+rVV10", "program": "dft"}, "notes": ["A learned potential took the relaxation's first steps, and DFT finished it. No distortion of lower symmetry was looked for, except any that an order of spins or orbitals brings, so the crystal may be unstable against one.", "The values with spin–orbit coupling rest on a further run, with no atom moved. All the others leave it out.", "The hull is built from a list of measured and predicted phases of these elements, in the same method. Most of those were relaxed by a learned potential and then loosely by DFT, which in a few left the potential's cell as it was.", "The formation energy is relative to bcc Cs, bcc K, trigonal Te and F₂ molecules.", "Our list of phases has no other structure of this formula, so none was compared.", "The gap in r²SCAN+rVV10 is typically 20 to 30% too narrow, by our tests.", "With spin–orbit coupling a gap in r²SCAN+rVV10 is usually too narrow, so it needn't be nearer the real one than the gap without."], "values": {"formation_energy_eV_per_atom": -1.918, "energy_above_hull_meV_per_atom": 50, "cohesive_energy_eV_per_atom": 3.12, "band_gap_eV": 2.55, "gap_is_direct": true, "least_direct_gap_eV": 2.55, "density_g_per_cm3": 3.66, "volume_Å3_per_atom": 32.43, "magnetic_order": "none", "formation_energy_with_spin_orbit_eV_per_atom": -1.915, "band_gap_with_spin_orbit_eV": 2.31, "least_direct_gap_with_spin_orbit_eV": 2.31, "dimensions_of_bonding": 3, "is_polar": false, "nearest_neighbours_Å": {"K–F": 2.7, "Cs–F": 2.79, "Cs–Te": 3.81}, "neighbours": {"Cs": "2 F at 2.79 Å (180° apart) and 4 Te at 3.81 Å [CsF₂Te₄ octahedron]", "K": "2 F at 2.70 Å (180° apart), 4 K at 3.81 Å, 4 Cs at 3.88 Å and 4 Te at 3.88 Å [KF₂Te₄ octahedron]", "Te": "4 Cs at 3.81 Å and 8 K at 3.88 Å", "F": "4 K at 2.70 Å and 2 Cs at 2.79 Å"}, "lowest_mixture_of_other_formulas": [{"formula": "K3TeF", "space_group": "Pm-3m", "share_of_atoms": 0.667, "formation_energy_eV_per_atom": -1.967, "structure_is_from": "OQMD"}, {"formula": "Cs3TeF", "space_group": "Pm-3m", "share_of_atoms": 0.333, "formation_energy_eV_per_atom": -1.971, "structure_is_from": "OQMD"}], "energy_above_that_mixture_meV_per_atom": 50}, "structure": {"cell": {"a": 5.394, "c": 5.572}, "sites": [["Cs", "1a", 0, 0, 0], ["K", "2e", 0, 0.5, 0.5], ["Te", "1c", 0.5, 0.5, 0], ["F", "1b", 0, 0, 0.5]], "relaxed_in": "r²SCAN+rVV10", "before_relaxation": {"source": "a calculated one from the Alexandria database", "space_group": "P4/mmm", "cell": {"a": 5.495, "c": 5.708}, "sites": [["Cs", "1a", 0, 0, 0], ["K", "2e", 0, 0.5, 0.5], ["Te", "1c", 0.5, 0.5, 0], ["F", "1b", 0, 0, 0.5]]}}, "notes_on_the_results": {"notes": ["No moments survive from a start with parallel spins.", "The band gap is direct, at Γ."], "on_the_method": {"known_error": "On compounds with a large volume per atom in our tests, it missed measured formation enthalpies by 0.06 eV per atom and volumes by 1.7% on average. Its competing phases and elements may have used any of our builds. Put on one zero, their energies agreed within 0.13 meV per atom in nine of ten, but about one magnetic run in fifty ended in another state."}}, "run_times": {"relaxation_and_ground_state": ["The learned potential PET-MAD, first guess at the structure, which DFT may not use (5 atoms): 17 s on 4 vCPUs (AMD EPYC).", "r²SCAN+rVV10 single point, 3 runs (5 atoms): from 6 s (36 k-points) to 10 s (54 k-points, spin-polarised) on 4 vCPUs (Intel Xeon), summing to 25 s.", "r²SCAN+rVV10 relaxation (5 atoms, 54 k-points, 4 steps): 6 s on 4 vCPUs (Intel Xeon).", "r²SCAN+rVV10 single point with band energies, 2 runs (5 atoms, 54 k-points): 7 s (bands at 3 k-points) and 14 s (bands at 58 k-points) on 4 vCPUs (Intel Xeon).", "r²SCAN+rVV10+SOC single point with band energies (5 atoms, 36 k-points, bands at 10 k-points): 12 s on 4 vCPUs (Intel Xeon).", "r²SCAN+rVV10+SOC single point with band energies (5 atoms, 36 k-points, with a search for the band edges over many further k-points): 4 s on 16 vCPUs (AMD EPYC).", "Together these used 6.5 vCPU-minutes."]}}